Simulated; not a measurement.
{"formula": "Sn5Sb4As", "space_group": "I4/mmm", "property": "electric field gradients and quadrupole couplings", "method": {"name": "r²SCAN+rVV10", "program": "dft", "known_error": "In our tests on 74 crystals, 83 quadrupole couplings of various elements lay typically 10% from the measured ones, and within 25% four times in five, though small ones can be far off."}, "notes": ["The gradients are for atoms at rest. Vzz is the tensor's principal value of largest size. A coupling is the size of eQVzz/h, for the isotope's tabulated quadrupole moment Q (Stone, IAEA, INDC(NDS)-0833, 2021). A site's number counts its element's sites in the structure's order.", "Spin–orbit coupling is left out, which can move the gradients at and beside Sn and Sb. In our tests it moved some heavy elements' by next to nothing, and Bi's in Bi₂Se₃ by over half."], "caution": "Some of these results are doubtful; see the notes after them.", "structure": {"cell": {"a": 4.276, "c": 30.084}, "sites": [["Sn", "2a", 0, 0, 0], ["Sn", "4e", 0, 0, 0.2013], ["Sn", "4e", 0, 0, 0.4057], ["Sb", "4e", 0, 0, 0.0996], ["Sb", "4e", 0, 0, 0.302], ["As", "2b", 0, 0, 0.5]], "relaxed_in": "r²SCAN+rVV10", "starting_structure": "a calculated one from the Alexandria database"}, "values": {"sites": {"Sn1": {"Vzz_1e21_V_per_m2": -8.89, "asymmetry": 0.0}, "Sn2": {"Vzz_1e21_V_per_m2": 0.42, "asymmetry": 0.0}, "Sn3": {"Vzz_1e21_V_per_m2": 2.65, "asymmetry": 0.0}, "Sb1": {"Vzz_1e21_V_per_m2": null}, "Sb2": {"Vzz_1e21_V_per_m2": -1.42, "asymmetry": 0.0, "isotope": "121Sb", "quadrupole_coupling_size_MHz": 18.6, "highest_NQR_line_MHz": 5.59}, "As": {"Vzz_1e21_V_per_m2": 2.95, "asymmetry": 0.0, "Vzz_axis": "along c (towards a neighbouring Sn)", "isotope": "75As", "quadrupole_coupling_size_MHz": 22.2, "highest_NQR_line_MHz": 11.1}}}, "ground_state": {"method": "r²SCAN+rVV10", "program": "dft", "energy_above_hull_meV_per_atom": 23, "magnetic_order": "none"}, "notes_on_the_results": {"notes": ["In 10²¹ V/m², Vzz comes out as +0.37 (asymmetry 0.00) at Sb1. That isn't given as a value, since it changes much with the k-points.", "By Löwdin's projections, As's p orbital along the axis of Vzz holds 1.14 electrons, and the two across it 1.23 each on average. These counts move charge from anions to cations, so they compare only between sites with like neighbours, and to about 0.03 electron. In our tests an imbalance of under 0.2 electron followed the gradient poorly.", "At Sn1, Sn2, Sn3 and Sb2, a coarser mesh of k-points may change the gradient by up to a quarter, or by 0.04 × 10²¹ V/m² where it is small."]}, "run_times": {"this_property": ["r²SCAN+rVV10 single point with electric field gradients, 2 runs (10 atoms): 10 s (675 k-points) and 27 s (1,600 k-points) on 16 vCPUs (Intel Xeon).", "r²SCAN+rVV10 single point (10 atoms, 324 k-points): 58 s on 4 vCPUs (Intel Xeon).", "Together these used 14 vCPU-minutes."]}}